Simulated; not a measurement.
{"formula": "VFe2Co", "space_group": "P4/mmm", "property": "electric field gradients and quadrupole couplings", "method": {"name": "r²SCAN", "program": "dft", "known_error": "In our tests on 74 crystals, none a known magnet or with a U, 83 quadrupole couplings lay typically 10% from the measured ones, but small ones can be far off, and in four salts with nearly degenerate d orbitals Fe's Mössbauer splittings were mostly 1.6 to 3 times too large."}, "notes": ["The gradients are for atoms at rest. Vzz is the tensor's principal value of largest size. A coupling is the size of eQVzz/h, for the isotope's tabulated quadrupole moment Q (Stone, IAEA, INDC(NDS)-0833, 2021).", "The gradients are those of the magnetic state, whose order, uneven filling of the orbitals or slight distortion can give a site a gradient or an asymmetry that the structure's symmetry forbids. Where it makes a site's atoms differ, the largest is given. An NQR line leaves out the hyperfine field of that order, which would split it.", "The remaining notes are on the crystal's structure and ground state.", "r²SCAN puts the magnetic metals Cr, Fe and Co too low in energy beside many of their compounds, so one that has been made can seem unstable, most of all where that element is among its competing phases.", "r²SCAN can give a metal moments that are too large, or that the real one lacks, and can choose the wrong order."], "caution": "Some of these results are doubtful; see the notes after them.", "values": {"sites": {"V": {"Vzz_1e21_V_per_m2": 0.14, "asymmetry": 0.0, "Vzz_axis": "along c", "isotope": "51V", "quadrupole_coupling_size_MHz": 0.179, "highest_NQR_line_MHz": 0.038}, "Fe": {"Vzz_1e21_V_per_m2": -1.16, "asymmetry": 0.63}, "Co": {"Vzz_1e21_V_per_m2": 0.95, "asymmetry": 0.0, "isotope": "59Co", "quadrupole_coupling_size_MHz": 9.61, "highest_NQR_line_MHz": 2.06}}}, "structure": {"cell": {"a": 4.049, "c": 2.924}, "sites": [["V", "1a", 0, 0, 0], ["Fe", "2e", 0, 0.5, 0.5], ["Co", "1c", 0.5, 0.5, 0]], "relaxed_in": "r²SCAN", "starting_structure": "a calculated one from the Alexandria database"}, "ground_state": {"method": "r²SCAN", "program": "dft", "energy_above_hull_meV_per_atom": 82, "magnetic_order": "ferrimagnetic"}, "notes_on_the_results": {"notes": ["By Löwdin's projections, V's d orbitals hold 3.98 electrons, and dxy + dx²−y² − (dxz + dyz)/2 − dz² is −0.07, with z along the axis of Vzz. These counts move charge from anions to cations, so they compare only between sites with like neighbours, and to about 0.03 electron. A positive imbalance makes Vzz more positive, but uneven p orbitals, which aren't counted, often outweigh it.", "At Fe and Co, a coarser mesh of k-points may change the gradient by up to a quarter, or by 0.04 × 10²¹ V/m² where it is small.", "The remaining notes are on the crystal's structure and ground state.", "The crystal's relaxation moved far from the starting structure."]}, "run_times": {"this_property": ["r²SCAN single point with electric field gradients, 2 runs (4 atoms, spin-polarised): 44 s (8,092 k-points) and 91 s (20,384 k-points) on 16 vCPUs (AMD EPYC).", "r²SCAN single point (4 atoms, 4,320 k-points, spin-polarised): 76 s on 4 vCPUs (AMD EPYC).", "Together these used 41 vCPU-minutes."]}}